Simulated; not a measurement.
{"series": "AlCl3*, on the clean faces of conductors", "what_changes": "the face", "about": "These values are gathered from the members' own records, and the series may have further members that aren't given here. A pair of members is compared in the methods that have both. The methods disagree on it if two put it in opposite orders, each by more than any stated margin, and it's otherwise too close to tell if one is within that margin. Signs are counted likewise. A percentage is null where the mean size is within the margin. Agreement between methods doesn't show that they're right.", "quantities": [{"quantity": "the energy of AlCl3(g) → AlCl3*, in eV", "methods_and_checks": ["Plane-wave PAW DFT. rev-vdW-DF2 made the structures and vibrations, from starts that learned potentials proposed, and r²SCAN+rVV10, optB88-vdW and RPBE are single points on those structures. optB88-vdW is close kin to rev-vdW-DF2, so their agreement shows little, and RPBE has no dispersion, so it binds large fragments too weakly. A star marks what is adsorbed. Each fragment is alone in its cell on a clean face, where a film that grows is crowded and rough. Energies are electronic, with no zero-point energy unless they say so. Against 9 binding energies of H, O and small molecules on Ru, Rh and Ir, derived from measurements, the mean absolute error was 0.33 eV (29% of the mean size) in rev-vdW-DF2, 0.49 (43%) in r²SCAN+rVV10, 0.33 (29%) in optB88-vdW and 0.29 (25%) in RPBE. In rev-vdW-DF2, all of them were too strong. RPBE's error is mostly that of NH₃ and two alkanes, which it binds too weakly or not at all. In rev-vdW-DF2, 7 differences between them of over 0.2 eV (0.61 on average) were 25% off, and 100% had the right sign. So rev-vdW-DF2 missed our pass mark (0.2 eV and 25%, with differences under 50% off and 85% right in sign). Trends between faces are barely tested. No measured case had a halogen, a precursor or a large ligand, or was on Mo or a compound. In all 26 whole reactions that were checked against tabulated enthalpies (of metal halides, carbonyls and RuO₄), all four methods put the way from the gaseous precursor to the film too far uphill, by a mean 1.6 to 1.9 eV a molecule (47% to 57% of the mean size). Their spread doesn't show this error, and how it's shared among the steps is unknown."], "members": [{"member": "Al₃Sc(111)", "rev-vdW-DF2": -1.8, "r²SCAN+rVV10": -1.85, "optB88-vdW": -1.84, "RPBE": -0.9}, {"member": "Al₃Ta(110)", "rev-vdW-DF2": -2.32, "r²SCAN+rVV10": -2.44, "optB88-vdW": -2.3, "RPBE": -1.45}, {"member": "Al₃Ti(110)", "rev-vdW-DF2": -2.06, "r²SCAN+rVV10": -2.14, "optB88-vdW": -2.05, "RPBE": -1.22}, {"member": "CoAl(110)", "note": "In DFT 2 of its 5 starts didn't stay whole, and the lowest of those became AlCl2* + Cl*, so this minimum may be a high and short-lived one, whose energy is no guide to how strongly the face binds it.", "rev-vdW-DF2": -1.95, "r²SCAN+rVV10": -2.07, "optB88-vdW": -1.96, "RPBE": -0.97}, {"member": "Cu(111)", "rev-vdW-DF2": -1.29, "r²SCAN+rVV10": -1.68, "optB88-vdW": -1.33, "RPBE": -0.26}, {"member": "D0₂₃-ZrAl₃(110)", "rev-vdW-DF2": -2.21, "r²SCAN+rVV10": -2.31, "optB88-vdW": -2.2, "RPBE": -1.38}, {"member": "Ir(111)", "rev-vdW-DF2": -2.06, "r²SCAN+rVV10": -2.46, "optB88-vdW": -2.04, "RPBE": -0.84}, {"member": "IrAl(110)", "rev-vdW-DF2": -2.08, "r²SCAN+rVV10": -2.29, "optB88-vdW": -2.08, "RPBE": -1.08}, {"member": "Mo(110)", "note": "In DFT 1 of its 3 starts didn't stay whole, and the lowest of those became AlCl2* + Cl*, so this minimum may be a high and short-lived one, whose energy is no guide to how strongly the face binds it.", "rev-vdW-DF2": -2.45, "r²SCAN+rVV10": -2.73, "optB88-vdW": -2.43, "RPBE": -1.31}, {"member": "Mo(111)", "rev-vdW-DF2": -3.92, "r²SCAN+rVV10": -4.36, "optB88-vdW": -3.83, "RPBE": -2.86}, {"member": "Mo(321)", "note": "In DFT 1 of its 2 starts didn't stay whole, and the lowest of those became AlCl2* + Cl*, so this minimum may be a high and short-lived one, whose energy is no guide to how strongly the face binds it.", "rev-vdW-DF2": -3.52, "r²SCAN+rVV10": -3.89, "optB88-vdW": -3.44, "RPBE": -2.23}, {"member": "Ni(111)", "note": "In DFT 2 of its 6 starts didn't stay whole, and the lowest of those became AlCl2* + Cl*, so this minimum may be a high and short-lived one, whose energy is no guide to how strongly the face binds it.", "rev-vdW-DF2": -1.83, "r²SCAN+rVV10": -2.25, "optB88-vdW": -1.85, "RPBE": -0.68}, {"member": "NiAl(100)", "rev-vdW-DF2": -2.74, "r²SCAN+rVV10": -2.91, "optB88-vdW": -2.8, "RPBE": -1.88}, {"member": "NiAl(110)", "rev-vdW-DF2": -1.69, "r²SCAN+rVV10": -1.83, "optB88-vdW": -1.73, "RPBE": -0.78}, {"member": "Ni₂Al₃(10-11)", "rev-vdW-DF2": -2.56, "r²SCAN+rVV10": -2.66, "optB88-vdW": -2.65, "RPBE": -1.81}, {"member": "Rh(100)", "rev-vdW-DF2": -2.42, "r²SCAN+rVV10": -2.83, "optB88-vdW": -2.41, "RPBE": -1.2}, {"member": "Rh(111)", "note": "In DFT 1 of its 5 starts didn't stay whole, and the lowest of those became AlCl2* + Cl*, so this minimum may be a high and short-lived one, whose energy is no guide to how strongly the face binds it.", "rev-vdW-DF2": -2.13, "r²SCAN+rVV10": -2.53, "optB88-vdW": -2.13, "RPBE": -0.93}, {"member": "Rh(211)", "note": "In DFT 2 of its 5 starts didn't stay whole, and the lowest of those became AlCl2* + Cl*, so this minimum may be a high and short-lived one, whose energy is no guide to how strongly the face binds it.", "rev-vdW-DF2": -3.04, "r²SCAN+rVV10": -3.55, "optB88-vdW": -2.94, "RPBE": -1.64}, {"member": "RhAl(110)", "rev-vdW-DF2": -1.94, "r²SCAN+rVV10": -2.15, "optB88-vdW": -1.94, "RPBE": -0.94}, {"member": "Ru(0001)", "note": "In DFT 1 of its 5 starts didn't stay whole, and the lowest of those became AlCl2* + Cl*, so this minimum may be a high and short-lived one, whose energy is no guide to how strongly the face binds it.", "rev-vdW-DF2": -2.33, "r²SCAN+rVV10": -2.68, "optB88-vdW": -2.3, "RPBE": -1.16}, {"member": "RuAl(100)", "rev-vdW-DF2": -2.54, "r²SCAN+rVV10": -2.66, "optB88-vdW": -2.57, "RPBE": -1.67}, {"member": "RuAl(110)", "rev-vdW-DF2": -2.3, "r²SCAN+rVV10": -2.6, "optB88-vdW": -2.28, "RPBE": -1.22}, {"member": "W(110)", "note": "In DFT 1 of its 5 starts didn't stay whole, and the lowest of those became AlCl2* + Cl*, so this minimum may be a high and short-lived one, whose energy is no guide to how strongly the face binds it.", "rev-vdW-DF2": -2.45, "r²SCAN+rVV10": -2.73, "optB88-vdW": -2.43, "RPBE": -1.43}, {"member": "γ-TiAl(110)", "rev-vdW-DF2": -2.0, "r²SCAN+rVV10": -2.12, "optB88-vdW": -2.0, "RPBE": -1.22}, {"member": "η₂-CuAl(001)", "rev-vdW-DF2": -2.21, "r²SCAN+rVV10": -2.38, "optB88-vdW": -2.28, "RPBE": -1.41}, {"member": "θ-CuAl₂(001)", "rev-vdW-DF2": -1.83, "r²SCAN+rVV10": -1.8, "optB88-vdW": -1.92, "RPBE": -1.13}, {"member": "θ-CuAl₂(101)", "rev-vdW-DF2": -1.56, "r²SCAN+rVV10": -1.78, "optB88-vdW": -1.61, "RPBE": -0.78}], "agreement": {"margin": 0.05, "all methods but RPBE": {"on_each_member's_sign": {"agree": 27, "disagree": 0}, "on_each_pair's_order": {"agree": 299, "disagree": 16, "too_close_to_tell": 36}}, "all methods": {"on_each_member's_sign": {"agree": 27, "disagree": 0}, "on_each_pair's_order": {"agree": 261, "disagree": 53, "too_close_to_tell": 37}}, "r²SCAN+rVV10 against rev-vdW-DF2": {"on_each_member's_sign": {"agree": 27, "disagree": 0}, "on_each_pair's_order": {"agree": 305, "disagree": 15, "too_close_to_tell": 31}, "mean_difference": -0.239, "mean_absolute_difference_as_percent_of_the_mean_size": 10.6, "mean_absolute_difference_in_changes_between_members_as_percent_of_their_mean_size": 27.8}, "optB88-vdW against rev-vdW-DF2": {"on_each_member's_sign": {"agree": 27, "disagree": 0}, "on_each_pair's_order": {"agree": 327, "disagree": 0, "too_close_to_tell": 24}, "mean_difference": -0.00407, "mean_absolute_difference_as_percent_of_the_mean_size": 1.6, "mean_absolute_difference_in_changes_between_members_as_percent_of_their_mean_size": 9.0}, "RPBE against rev-vdW-DF2": {"on_each_member's_sign": {"agree": 27, "disagree": 0}, "on_each_pair's_order": {"agree": 288, "disagree": 27, "too_close_to_tell": 36}, "mean_difference": 0.994, "mean_absolute_difference_as_percent_of_the_mean_size": 43.9, "mean_absolute_difference_in_changes_between_members_as_percent_of_their_mean_size": 35.6}}}]}